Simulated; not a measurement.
{"subject": "A step of wet etching: the Ge–Ge bond of GeF₃–GeH₃, attacked in water by HF, with 3 further water molecules", "context": "The cluster is a free molecule that stands for one site of germanium, with no lattice to hold it. The etchant is met in dilute HF. Clusters and etchants are crossed systematically, so this needn't be a workable etch, and one step's rate isn't a film's etch rate.", "cluster_smiles": "[F][Ge:1]([F])([F])[GeH3:2]", "etchant_smiles": "[FH:3]", "numbered_atoms": "1 is the centre, 2 leaves it, and 3 or an atom like it attacks. Protons on N, O, S and halogens are free to move, so the names are of the starting forms.", "total_charge": 0, "method": {"search": "A learned potential (OrbMol-v2), with a correction for the solvent that we fitted to DFT, searched at random for the complexes, intermediates and saddles, with protons passing directly or by way of the other molecules. It kept only paths on which the named etchant breaks the named bond, though a water may bind the centre too, and which leave the cluster's other bonds whole. So an attack by another of the molecules, on another bond or on a capping group may be faster. Most of that search ran on a quicker network that we taught to copy the potential, which then refined the lowest. All structures are closed shells, so no path by way of radicals, or of the solid's own electrons and holes, was searched.", "structures_and_vibrations": "B3LYP-D4 in PySCF, in a C-PCM continuum of water with SMD's radii (but at least 2 Å for metals), then converged the lowest candidates, followed each saddle downhill to both its ends by relaxations in short steps, and gave the vibrations, by differences of its forces. Its basis is def2-SVP on H to F, and def2-TZVP on heavier atoms without the main groups' f functions, with diffuse functions on N, chalcogens and halogens. Every structure, vibration and energy here is from DFT or beyond. ", "energies": "Final energies are single points by PySCF, in the def2-TZVPD basis with density fitting, in SMD's continuum of water at 25 °C, with SMD18's radii for Br and I and at least 2 Å for each metal. Elements past Kr have def2's scalar-relativistic core potentials, and there is no other relativity, no spin–orbit coupling and no counterpoise correction. The second continuum is C-PCM, with 1.2 times the van der Waals radii (1.32 Å for H, and at least 2.4 Å for metals) and no surface tensions. The values in a vacuum are on the same structures. There most ions with two or more negative charges don't bind their last electrons, which only the basis holds in. CCSD(T) is a composite estimate of its basis limit in a vacuum, with ωB97M-V's solvation energy added: Hartree–Fock in quadruple zeta, MP2's correlation extrapolated from triple and quadruple zeta (both by PySCF), and Psi4's DLPNO-CCSD(T) less its local MP2 in triple zeta, with its normal cut-offs, but for a tight one on pairs and looser ones on triples. The bases are jun-cc-pV(n+d)Z for H, B to F and Al to Cl, cc-pwCVnZ for the d block, and aug-cc-pwCVnZ less its highest diffuse shell for the heavier p block, with core potentials from Cu on. The d block's outer cores and the heavier p block's d shells are correlated, and other cores are frozen. On 14 small reactions of ours, the local approximation was 0.014 eV (0.6% of their mean size) from canonical CCSD(T) on average, and at most 0.04 eV (3%), and bound every complex a little too weakly.", "charges_and_bond_orders": "Charges, Wiberg's bond orders (both in intrinsic atomic orbitals) and frontier levels are ωB97M-V's in SMD. Atoms are numbered by their lines in that point's own structure, and angles are in degrees.", "free_energies": "A free energy adds to each method's energy the zero-point and thermal terms of a rigid rotor and harmonic oscillator, with Grimme's free-rotor entropy for soft modes, at 1 mol/L. Each state is the lowest arrangement that was found for it, with no symmetry number or entropy of conformers, so values are for one bond. Changes of conformer and of hydrogen bonds, the moves of protons away from an intermediate's centre or within the reactants' and products' complexes, and a metal's uptake of water are all taken to be fast.", "barriers_and_rates": "The barrier is the largest rise in free energy along the path, from the separate reactants, their complex, or any intermediate that is reached before that rise's top. B3LYP-D4, with estimated thermal terms, judges which minima off the path are so reached. But where such a minimum seemed deep enough to raise the barrier, and its way in lay within about 30 kJ/mol of that top, ωB97M-V at 25 °C settles it for all methods. Every method's barrier is along the path that is lowest by ωB97M-V, which needn't be its own lowest. Rates are Eyring's, with no tunnelling or recrossing. The continuum is that of pure water at 25 °C at every temperature, which is a rough stand-in for a hot or concentrated bath, and its own entropy is counted in the energy. Bringing molecules together costs a gas's entropy here, so a barrier from the separate reactants probably grows too fast with temperature, by roughly 15 kJ/mol in 100 K, and these rates give no reliable activation energy."}, "known_errors": "These calculations missed their check against measurements, in every method. On 31 measured rates of molecules in water, ωB97M-V's barriers are 13 kJ/mol (17%) off on average, which is over a hundredfold in rate. It orders 49 of 53 clearly different pairs of molecules' rates rightly, but its differences are about as far off as the measured ones are large. Against 19 etch rates of Si, Ge and their compounds, each taken as one site's barrier, it's 27 kJ/mol (30%) off, and orders only 16 of 21 clear pairs rightly, so it doesn't predict selectivities. Its 22 activation energies are 30 kJ/mol (51%) too low on average. No molecule tested an oxidation, fluoride's attack on Si, or any bond of Si or Ge but Si–O, and nothing tested HfO₂, ZrO₂, a low-k film or any III–V compound but AlN. For bonds of Ge, ωB97M-V rightly makes SiGe slower than Si in TMAH, but with a barrier 40 kJ/mol (46%) too high. That of Ge in H₂O₂ is 57 (83%) too high, which wrongly makes it slower than Si there, though it really etches far faster. In our own tests, three new searches in place of the one, with an earlier and less thorough way of following them up, moved 102 barriers by 4 kJ/mol (6%) on average, 13 of them by over 10, and by at most 26. Converging and vibrating the structures again in a triple-zeta basis on every atom moved 21 smaller cases' barriers by 1.2 kJ/mol (1.4%) on average, and by at most 4. The forces leave out the grid's response. Adding it, on a finer grid, moved 34 structures' free energies by 0.3 kJ/mol on average (0.4% of a typical barrier), and by at most 3.", "separate_reactants": {"about": "The zero of every level is the cluster alone at 1 mol/L, and the etchant together with its waters at 1 mol/L, each in the continuum.", "cluster": {"centre": "Ge2", "centre's_charge": 1.5, "centre's_neighbours": [{"atoms": "Ge2–Ge5", "group": "GeH₃, which leaves", "length_ang": 2.462, "bond_order": 0.89, "charge": 0.37}, {"atoms": "Ge2–F1", "group": "F", "length_ang": 1.772, "bond_order": 0.64, "charge": -0.58, "hydrogen_bonds_accepted": 0, "angle_from_the_leaving_atom": 118}, {"atoms": "Ge2–F3", "group": "F", "length_ang": 1.772, "bond_order": 0.64, "charge": -0.58, "hydrogen_bonds_accepted": 0, "angle_from_the_leaving_atom": 118}, {"atoms": "Ge2–F4", "group": "F", "length_ang": 1.772, "bond_order": 0.64, "charge": -0.58, "hydrogen_bonds_accepted": 0, "angle_from_the_leaving_atom": 118}], "highest_filled_eV": -11.24, "lowest_empty_eV": 0.566}, "etchant_with_its_waters": {"molecules": "HF + 3 H₂O", "highest_filled_eV": -11.694}}, "mechanism": "associative: the centre takes a new group, and the bond breaks afterwards", "lowest_path_found": [{"point": "the reactants' complex", "molecules": "Ge₂H₃F₃ + HF + 3 H₂O", "free_energy_at_25_C_kJ_per_mol": {"ωB97M-V": 29.4, "PBE0-D3(BJ)": 32.6, "r²SCAN-D4": 30.1, "LC-ωPBE-D3(BJ)": 31.5, "ωB97M-V in C-PCM": 29.5}, "energy_without_thermal_terms_by_ωB97M-V_kJ_per_mol": -20.8, "centre": "Ge2", "centre's_charge": 1.46, "centre's_neighbours": [{"atoms": "Ge2–Ge5", "group": "GeH₃, which leaves", "length_ang": 2.46, "bond_order": 0.89, "charge": 0.36}, {"atoms": "Ge2–F1", "group": "F", "length_ang": 1.771, "bond_order": 0.64, "charge": -0.57, "hydrogen_bonds_accepted": 0, "angle_from_the_leaving_atom": 125}, {"atoms": "Ge2–F3", "group": "F", "length_ang": 1.796, "bond_order": 0.6, "charge": -0.6, "hydrogen_bonds_accepted": 0, "angle_from_the_leaving_atom": 108}, {"atoms": "Ge2–F4", "group": "F", "length_ang": 1.785, "bond_order": 0.6, "charge": -0.56, "hydrogen_bonds_accepted": 1, "angle_from_the_leaving_atom": 123}]}, {"point": "saddle 1", "what": "Between the two ends of its descents, Ge2–F6 forms and H13 moves from F6 to O7.", "unstable_mode_per_cm": "125i", "that_mode_mostly_changes": ["Ge2–F6", "O7–H13", "F6–H13"], "free_energy_at_25_C_kJ_per_mol": {"ωB97M-V": 26.9, "PBE0-D3(BJ)": 28.3, "r²SCAN-D4": 21.0, "LC-ωPBE-D3(BJ)": 28.5, "ωB97M-V in C-PCM": 24.2}, "energy_without_thermal_terms_by_ωB97M-V_kJ_per_mol": -20.9, "note": "By ωB97M-V, with the thermal terms, it lies under a neighbouring minimum, and so is no barrier from that side.", "centre": "Ge2", "centre's_charge": 1.46, "centre's_neighbours": [{"atoms": "Ge2–Ge5", "group": "GeH₃, which leaves", "length_ang": 2.449, "bond_order": 0.9, "charge": 0.36}, {"atoms": "Ge2–F1", "group": "F", "length_ang": 1.787, "bond_order": 0.6, "charge": -0.56, "hydrogen_bonds_accepted": 1, "angle_from_the_leaving_atom": 123}, {"atoms": "Ge2–F3", "group": "F", "length_ang": 1.802, "bond_order": 0.58, "charge": -0.61, "hydrogen_bonds_accepted": 0, "angle_from_the_leaving_atom": 109}, {"atoms": "Ge2–F4", "group": "F", "length_ang": 1.77, "bond_order": 0.64, "charge": -0.57, "hydrogen_bonds_accepted": 0, "angle_from_the_leaving_atom": 125}, {"atoms": "Ge2–F6", "group": "FH", "length_ang": 2.395, "bond_order": 0.16, "charge": -0.57, "hydrogen_bonds_accepted": 0, "angle_from_the_leaving_atom": 80}], "other_changing_bonds": [{"atoms": "F6–H13", "length_ang": 1.109, "bond_order": 0.44}, {"atoms": "O7–H13", "length_ang": 1.244, "bond_order": 0.39}]}, {"point": "intermediate 1", "what": "an adduct", "molecules": "Ge₂H₃F₄⁻ + H₃O⁺ + 2 H₂O", "free_energy_at_25_C_kJ_per_mol": {"ωB97M-V": 17.1, "PBE0-D3(BJ)": 19.0, "r²SCAN-D4": 6.9, "LC-ωPBE-D3(BJ)": 20.5, "ωB97M-V in C-PCM": 16.4}, "energy_without_thermal_terms_by_ωB97M-V_kJ_per_mol": -43.1, "centre": "Ge2", "centre's_charge": 1.48, "centre's_neighbours": [{"atoms": "Ge2–Ge5", "group": "GeH₃, which leaves", "length_ang": 2.443, "bond_order": 0.9, "charge": 0.31}, {"atoms": "Ge2–F1", "group": "F", "length_ang": 1.852, "bond_order": 0.51, "charge": -0.65, "hydrogen_bonds_accepted": 0, "angle_from_the_leaving_atom": 99}, {"atoms": "Ge2–F3", "group": "F", "length_ang": 1.803, "bond_order": 0.58, "charge": -0.57, "hydrogen_bonds_accepted": 1, "angle_from_the_leaving_atom": 126}, {"atoms": "Ge2–F4", "group": "F", "length_ang": 1.803, "bond_order": 0.58, "charge": -0.57, "hydrogen_bonds_accepted": 1, "angle_from_the_leaving_atom": 126}, {"atoms": "Ge2–F6", "group": "F", "length_ang": 1.954, "bond_order": 0.4, "charge": -0.61, "hydrogen_bonds_accepted": 1, "angle_from_the_leaving_atom": 90}]}, {"point": "saddle 2", "what": "Between the two ends of its descents, Ge2–O8 forms, Ge2–Ge5 breaks and H13 moves from O9 to Ge5.", "unstable_mode_per_cm": "1365i", "that_mode_mostly_changes": ["O9–H13", "Ge5–H13"], "free_energy_at_25_C_kJ_per_mol": {"ωB97M-V": 185.6, "PBE0-D3(BJ)": 185.2, "r²SCAN-D4": 154.5, "LC-ωPBE-D3(BJ)": 188.3, "ωB97M-V in C-PCM": 184.4}, "energy_without_thermal_terms_by_ωB97M-V_kJ_per_mol": 132.4, "centre": "Ge2", "centre's_charge": 1.68, "centre's_neighbours": [{"atoms": "Ge2–Ge5", "group": "GeH₄, which leaves", "length_ang": 2.815, "bond_order": 0.4, "charge": 0.28}, {"atoms": "Ge2–F1", "group": "F", "length_ang": 1.812, "bond_order": 0.54, "charge": -0.61, "hydrogen_bonds_accepted": 0, "angle_from_the_leaving_atom": 82}, {"atoms": "Ge2–F3", "group": "F", "length_ang": 1.803, "bond_order": 0.56, "charge": -0.61, "hydrogen_bonds_accepted": 0, "angle_from_the_leaving_atom": 162}, {"atoms": "Ge2–F4", "group": "F", "length_ang": 1.825, "bond_order": 0.51, "charge": -0.61, "hydrogen_bonds_accepted": 0, "angle_from_the_leaving_atom": 74}, {"atoms": "Ge2–F6", "group": "F", "length_ang": 1.816, "bond_order": 0.53, "charge": -0.61, "hydrogen_bonds_accepted": 0, "angle_from_the_leaving_atom": 107}, {"atoms": "Ge2–O8", "group": "OH₂", "length_ang": 2.031, "bond_order": 0.39, "charge": -0.67, "hydrogen_bonds_accepted": 0, "angle_from_the_leaving_atom": 98}], "other_changing_bonds": [{"atoms": "Ge5–H13", "length_ang": 1.826, "bond_order": 0.45}, {"atoms": "O9–H13", "length_ang": 1.368, "bond_order": 0.27}]}, {"point": "the products' complex", "molecules": "GeHOF₄⁻ + GeH₄ + H₃O⁺ + H₂O", "free_energy_at_25_C_kJ_per_mol": {"ωB97M-V": 23.0, "PBE0-D3(BJ)": 33.2, "r²SCAN-D4": 11.6, "LC-ωPBE-D3(BJ)": 20.2, "ωB97M-V in C-PCM": 24.4}, "energy_without_thermal_terms_by_ωB97M-V_kJ_per_mol": -27.5, "centre": "Ge2", "centre's_charge": 1.93, "centre's_neighbours": [{"atoms": "Ge2–Ge5", "group": "GeH₄, which leaves", "length_ang": 4.232, "bond_order": 0, "charge": 0.38}, {"atoms": "Ge2–F1", "group": "F", "length_ang": 1.768, "bond_order": 0.62, "charge": -0.58, "hydrogen_bonds_accepted": 0}, {"atoms": "Ge2–F3", "group": "F", "length_ang": 1.828, "bond_order": 0.51, "charge": -0.59, "hydrogen_bonds_accepted": 1}, {"atoms": "Ge2–F4", "group": "F", "length_ang": 1.811, "bond_order": 0.55, "charge": -0.62, "hydrogen_bonds_accepted": 0}, {"atoms": "Ge2–F6", "group": "F", "length_ang": 1.768, "bond_order": 0.61, "charge": -0.58, "hydrogen_bonds_accepted": 0}, {"atoms": "Ge2–O9", "group": "OH", "length_ang": 1.797, "bond_order": 0.7, "charge": -0.8, "hydrogen_bonds_accepted": 1}], "imaginary_modes_counted_as_real_per_cm": ["21i"]}], "barrier": {"at_25_C_kJ_per_mol": {"ωB97M-V": 185.6, "PBE0-D3(BJ)": 185.2, "r²SCAN-D4": 154.5, "LC-ωPBE-D3(BJ)": 188.3, "ωB97M-V in C-PCM": 184.4}, "range_over_the_methods_kJ_per_mol": 33.8, "that_range_as_percent_of_ωB97M-V's_barrier": 18, "by_ωB97M-V_it_runs": "from the separate reactants to saddle 2", "its_parts_by_ωB97M-V_kJ_per_mol": {"energy_in_a_vacuum": 210.6, "the_continuum": -78.2, "zero_point_energy": -0.5, "thermal_enthalpy": -0.7, "minus_T_times_entropy": 54.4}, "the_same_rise_by_the_structures'_B3LYP-D4_kJ_per_mol": 209.3}, "rates": [{"celsius": 25, "barrier_by_ωB97M-V_kJ_per_mol": 185.6, "log10_of_the_rate_per_second_with_1_mol_per_L_of_etchant": {"ωB97M-V": -19.7, "PBE0-D3(BJ)": -19.6, "r²SCAN-D4": -14.3, "LC-ωPBE-D3(BJ)": -20.2, "ωB97M-V in C-PCM": -19.5}, "log10_of_the_dilute_rate_constant_from_the_separate_reactants_by_ωB97M-V_L_per_mol_s": -19.7}, {"celsius": 80, "barrier_by_ωB97M-V_kJ_per_mol": 195.8, "log10_of_the_rate_per_second_with_1_mol_per_L_of_etchant": {"ωB97M-V": -16.1, "PBE0-D3(BJ)": -16.0, "r²SCAN-D4": -11.5, "LC-ωPBE-D3(BJ)": -16.5, "ωB97M-V in C-PCM": -15.9}}], "another_path": {"mechanism": "associative: the centre takes a new group, and the bond breaks afterwards", "points": ["the reactants' complex", "saddle 1", "intermediate 1", {"point": "saddle 3", "what": "Between the two ends of its descents, Ge2–O8 forms.", "unstable_mode_per_cm": "38i", "that_mode_mostly_changes": ["Ge2–O8"], "free_energy_at_25_C_kJ_per_mol": {"ωB97M-V": 39.7, "PBE0-D3(BJ)": 46.5, "r²SCAN-D4": 31.2, "LC-ωPBE-D3(BJ)": 43.2, "ωB97M-V in C-PCM": 44.8}, "energy_without_thermal_terms_by_ωB97M-V_kJ_per_mol": -15.4, "centre": "Ge2", "centre's_charge": 1.46, "centre's_neighbours": [{"atoms": "Ge2–Ge5", "group": "GeH₃, which leaves", "length_ang": 2.442, "bond_order": 0.9, "charge": 0.29}, {"atoms": "Ge2–F1", "group": "F", "length_ang": 1.985, "bond_order": 0.37, "charge": -0.61, "hydrogen_bonds_accepted": 1, "angle_from_the_leaving_atom": 91}, {"atoms": "Ge2–F3", "group": "F", "length_ang": 1.79, "bond_order": 0.6, "charge": -0.59, "hydrogen_bonds_accepted": 0, "angle_from_the_leaving_atom": 150}, {"atoms": "Ge2–F4", "group": "F", "length_ang": 1.856, "bond_order": 0.51, "charge": -0.65, "hydrogen_bonds_accepted": 0, "angle_from_the_leaving_atom": 97}, {"atoms": "Ge2–F6", "group": "F", "length_ang": 1.825, "bond_order": 0.54, "charge": -0.58, "hydrogen_bonds_accepted": 1, "angle_from_the_leaving_atom": 111}, {"atoms": "Ge2–O8", "group": "OH₂", "length_ang": 2.712, "bond_order": 0.11, "charge": -0.76, "hydrogen_bonds_accepted": 0, "angle_from_the_leaving_atom": 78}]}, {"point": "intermediate 2", "what": "an adduct", "molecules": "Ge₂H₅OF₄⁻ + H₃O⁺ + H₂O", "free_energy_at_25_C_kJ_per_mol": {"ωB97M-V": 38.9, "PBE0-D3(BJ)": 46.4, "r²SCAN-D4": 27.2, "LC-ωPBE-D3(BJ)": 43.8, "ωB97M-V in C-PCM": 38.3}, "energy_without_thermal_terms_by_ωB97M-V_kJ_per_mol": -20.3, "centre": "Ge2", "centre's_charge": 1.45, "centre's_neighbours": [{"atoms": "Ge2–Ge5", "group": "GeH₃, which leaves", "length_ang": 2.447, "bond_order": 0.9, "charge": 0.27}, {"atoms": "Ge2–F1", "group": "F", "length_ang": 1.984, "bond_order": 0.37, "charge": -0.6, "hydrogen_bonds_accepted": 1, "angle_from_the_leaving_atom": 88}, {"atoms": "Ge2–F3", "group": "F", "length_ang": 1.852, "bond_order": 0.51, "charge": -0.65, "hydrogen_bonds_accepted": 0, "angle_from_the_leaving_atom": 99}, {"atoms": "Ge2–F4", "group": "F", "length_ang": 1.859, "bond_order": 0.49, "charge": -0.59, "hydrogen_bonds_accepted": 1, "angle_from_the_leaving_atom": 101}, {"atoms": "Ge2–F6", "group": "F", "length_ang": 1.808, "bond_order": 0.56, "charge": -0.6, "hydrogen_bonds_accepted": 0, "angle_from_the_leaving_atom": 166}, {"atoms": "Ge2–O8", "group": "OH₂", "length_ang": 2.271, "bond_order": 0.25, "charge": -0.7, "hydrogen_bonds_accepted": 0, "angle_from_the_leaving_atom": 90}]}, {"point": "saddle 4", "what": "Between the two ends of its descents, Ge2–Ge5 breaks and H13 moves from O9 to Ge5.", "unstable_mode_per_cm": "1316i", "that_mode_mostly_changes": ["O9–H13", "Ge5–H13"], "free_energy_at_25_C_kJ_per_mol": {"ωB97M-V": 190.2, "PBE0-D3(BJ)": 188.9, "r²SCAN-D4": 158.7, "LC-ωPBE-D3(BJ)": 193.2, "ωB97M-V in C-PCM": 192.4}, "energy_without_thermal_terms_by_ωB97M-V_kJ_per_mol": 134.5, "centre": "Ge2", "centre's_charge": 1.68, "centre's_neighbours": [{"atoms": "Ge2–Ge5", "group": "GeH₄, which leaves", "length_ang": 2.819, "bond_order": 0.4, "charge": 0.3}, {"atoms": "Ge2–F1", "group": "F", "length_ang": 1.837, "bond_order": 0.51, "charge": -0.6, "hydrogen_bonds_accepted": 0, "angle_from_the_leaving_atom": 108}, {"atoms": "Ge2–F3", "group": "F", "length_ang": 1.809, "bond_order": 0.55, "charge": -0.61, "hydrogen_bonds_accepted": 0, "angle_from_the_leaving_atom": 86}, {"atoms": "Ge2–F4", "group": "F", "length_ang": 1.801, "bond_order": 0.56, "charge": -0.61, "hydrogen_bonds_accepted": 0, "angle_from_the_leaving_atom": 162}, {"atoms": "Ge2–F6", "group": "F", "length_ang": 1.822, "bond_order": 0.52, "charge": -0.6, "hydrogen_bonds_accepted": 0, "angle_from_the_leaving_atom": 72}, {"atoms": "Ge2–O8", "group": "OH₂", "length_ang": 2.033, "bond_order": 0.39, "charge": -0.67, "hydrogen_bonds_accepted": 0, "angle_from_the_leaving_atom": 95}], "other_changing_bonds": [{"atoms": "Ge5–H13", "length_ang": 1.827, "bond_order": 0.45}, {"atoms": "O9–H13", "length_ang": 1.382, "bond_order": 0.27}]}, "the products' complex"], "barrier_at_25_C_kJ_per_mol": {"ωB97M-V": 190.2, "PBE0-D3(BJ)": 188.9, "r²SCAN-D4": 158.7, "LC-ωPBE-D3(BJ)": 193.2, "ωB97M-V in C-PCM": 192.4}}, "other_minima": [{"point": "intermediate 3", "what": "an adduct", "molecules": "Ge₂H₅OF₃ + HF + 2 H₂O", "free_energy_at_25_C_kJ_per_mol": {"ωB97M-V": 26.8, "PBE0-D3(BJ)": 27.7, "r²SCAN-D4": 21.5, "LC-ωPBE-D3(BJ)": 27.9, "ωB97M-V in C-PCM": 28.7}, "energy_without_thermal_terms_by_ωB97M-V_kJ_per_mol": -28.3, "centre": "Ge2", "centre's_charge": 1.45, "centre's_neighbours": [{"atoms": "Ge2–Ge5", "group": "GeH₃, which leaves", "length_ang": 2.451, "bond_order": 0.9, "charge": 0.33}, {"atoms": "Ge2–F1", "group": "F", "length_ang": 1.797, "bond_order": 0.58, "charge": -0.56, "hydrogen_bonds_accepted": 1, "angle_from_the_leaving_atom": 126}, {"atoms": "Ge2–F3", "group": "F", "length_ang": 1.778, "bond_order": 0.62, "charge": -0.58, "hydrogen_bonds_accepted": 0, "angle_from_the_leaving_atom": 128}, {"atoms": "Ge2–F4", "group": "F", "length_ang": 1.829, "bond_order": 0.54, "charge": -0.63, "hydrogen_bonds_accepted": 0, "angle_from_the_leaving_atom": 99}, {"atoms": "Ge2–O9", "group": "OH₂", "length_ang": 2.207, "bond_order": 0.29, "charge": -0.71, "hydrogen_bonds_accepted": 0, "angle_from_the_leaving_atom": 91}]}], "net_reaction": {"about": "That bond's reaction with the neutral reagent, between separate molecules in the continuum with no explicit water, each at 1 mol/L but for water, which is pure. Against eight measured equilibria, ωB97M-V's net reactions are 28 kJ/mol (109%) too favourable for the four in which HF replaces a borate's OH, and 6 (47%) off on average for the rest. Against the NBS tables (Wagman et al., J. Phys. Chem. Ref. Data 11, Suppl. 2, 1982), ωB97M-V in SMD hydrates a lone HF 14 kJ/mol (43%) too weakly, and a water 4 kJ/mol (16%) too strongly, which by itself makes the side with HF too high.", "smiles": "F + [F][Ge]([F])([F])[GeH3] >> [F][Ge]([F])([F])[F] + [GeH4]", "free_energy_at_25_C_kJ_per_mol": {"ωB97M-V": 34.7, "PBE0-D3(BJ)": 41.8, "r²SCAN-D4": 25.8, "LC-ωPBE-D3(BJ)": 32.8, "CCSD(T)": 35.5, "ωB97M-V in C-PCM": 25.0}, "energy_without_thermal_terms_by_ωB97M-V_kJ_per_mol": 44.6}, "other_saddles_or_held_points": {"about": "These are the structures' own B3LYP-D4 energies, with no thermal terms, above the reactants' complex. None is on the paths above.", "list": [{"between": ["the reactants' complex", "intermediate 3"], "is_a_saddle": false, "energy_kJ_per_mol": 6.8, "changing_bonds_ang": ["Ge–O 3.46"]}, {"between": ["the products' complex", "intermediate 3"], "is_a_saddle": true, "energy_kJ_per_mol": 187.7, "changing_bonds_ang": ["Ge–Ge 2.80", "Ge–F 1.84", "Ge–H 1.83", "O–H 1.34"]}]}, "starts_in_the_search": 7136, "series": ["Ge–GeH₃, with F or GeH₃ on the centre, in which what changes is the number of GeH₃ groups on the centre", "Ge–GeH₃, with H or F on the centre, in which what changes is the number of F groups on the centre", "Ge–GeH₃, with OH or F on the centre, in which what changes is the number of F groups on the centre", "MF₃–M′H₃, in which what changes is the elements M and M′", "GeF₃–GeH₃ with each etchant"], "structures_ang": {"the separate cluster": ["F 1.887 1.562 -0.056", "Ge 0.202 1.030 0.080", "F -0.548 2.131 -1.088", "F -0.244 1.844 1.590", "Ge -0.272 -1.377 -0.111", "H 0.191 -1.728 -1.524", "H 0.566 -1.997 1.006", "H -1.783 -1.465 0.104"], "the reactants' complex": ["F -0.758 3.311 0.255", "Ge 0.264 1.989 -0.329", "F 1.527 3.043 -1.050", "F 1.210 1.580 1.128", "Ge -0.395 0.319 -2.010", "F -1.055 -3.327 -0.671", "O -0.314 -1.872 1.129", "O -1.429 0.668 1.125", "O 2.289 -1.050 1.010", "H -1.819 -0.098 -1.654", "H -0.276 1.078 -3.334", "H 0.647 -0.786 -1.841", "H 2.687 -1.169 0.133", "H -1.475 1.032 2.024", "H -0.774 -1.000 1.122", "H -2.335 0.729 0.780", "H -0.743 -2.705 0.062", "H 2.100 -0.095 1.067", "H 0.648 -1.647 1.055"], "saddle 1": ["F -1.540 1.245 0.171", "Ge -1.740 0.158 -1.233", "F -2.117 1.490 -2.387", "F -3.416 -0.387 -1.066", "Ge 0.091 -1.183 -2.152", "F -1.489 -1.470 0.505", "O 0.014 -1.146 2.286", "O 1.099 2.285 0.287", "O 2.164 0.059 1.434", "H 0.454 -0.506 -3.477", "H 1.194 -1.103 -1.098", "H -0.503 -2.581 -2.323", "H -0.781 -1.297 1.341", "H -0.393 -0.579 2.962", "H 0.854 -0.669 1.978", "H 0.155 2.040 0.247", "H 1.360 2.409 -0.639", "H 2.744 0.340 2.159", "H 1.851 0.897 1.005"], "intermediate 1": ["F 0.168 3.008 -0.343", "Ge -0.220 1.252 -0.786", "F -1.169 1.126 0.743", "F 1.486 0.828 -0.386", "Ge -1.141 1.610 -3.019", "F -0.507 -0.673 -0.957", "O -1.288 -0.857 2.670", "O 2.495 -1.174 1.239", "O 0.145 -2.149 0.987", "H -2.582 1.085 -2.974", "H -1.083 3.111 -3.325", "H -0.272 0.789 -3.978", "H 2.336 -0.410 0.646", "H -0.837 -0.610 3.494", "H -1.316 -0.039 2.132", "H 3.208 -1.683 0.820", "H 1.121 -1.858 1.133", "H -0.143 -1.637 0.159", "H -0.402 -1.720 1.745"], "saddle 2": ["F -0.657 -2.831 0.859", "Ge 0.453 -1.451 0.476", "F 1.828 -2.556 0.101", "F 1.066 -1.256 2.184", "Ge -1.526 -0.001 1.856", "F -0.017 -1.431 -1.278", "O 1.097 1.393 -2.152", "O 1.700 0.099 0.067", "O -1.236 1.061 -0.847", "H -2.949 0.294 1.342", "H -0.904 1.263 2.473", "H -1.585 -1.141 2.876", "H -0.922 0.170 0.142", "H 1.545 0.598 -0.790", "H 1.434 2.295 -2.282", "H 1.746 0.758 0.781", "H 1.260 0.922 -2.986", "H -1.896 0.610 -1.400", "H -0.438 1.204 -1.424"], "the products' complex": ["F -0.487 3.461 -1.623", "Ge -0.607 1.756 -1.172", "F 1.215 1.696 -1.037", "F -2.409 1.820 -1.345", "Ge -1.371 -2.264 -0.095", "F -0.514 0.598 -2.504", "O 0.955 -0.072 1.914", "O 2.682 -0.244 0.132", "O -0.733 1.293 0.560", "H -1.750 -3.700 -0.503", "H -2.448 -1.287 -0.593", "H -1.278 -2.185 1.441", "H 0.568 -0.943 2.119", "H 1.747 -0.213 1.218", "H 0.243 0.465 1.402", "H 2.297 0.461 -0.436", "H 3.559 0.077 0.397", "H -1.659 1.177 0.831", "H -0.010 -1.898 -0.706"], "saddle 3": ["F -1.289 0.578 0.583", "Ge 0.232 -0.522 1.228", "F -0.652 -0.470 2.783", "F 1.547 -1.516 2.081", "Ge 0.547 -1.475 -0.999", "F 1.195 1.016 1.427", "O 1.490 2.552 -0.799", "O -1.401 -2.687 1.285", "O -0.859 1.981 -1.411", "H -0.822 -1.547 -1.687", "H 1.495 -0.530 -1.754", "H 1.170 -2.867 -0.832", "H 0.145 2.273 -1.225", "H -2.067 -2.645 0.579", "H 1.536 2.074 0.059", "H -1.902 -2.513 2.097", "H 1.613 3.492 -0.588", "H -0.871 1.429 -2.214", "H -1.108 1.378 -0.612"], "intermediate 2": ["F 0.709 0.920 -0.375", "Ge 0.198 -0.934 0.114", "F -0.175 -2.598 0.837", "F -1.597 -0.559 -0.191", "Ge 0.895 -1.640 -2.122", "F 0.084 -0.243 1.781", "O -0.538 2.823 0.571", "O 2.340 -1.158 0.836", "O -2.702 1.630 0.857", "H -0.001 -0.911 -3.137", "H 0.725 -3.163 -2.256", "H 2.366 -1.248 -2.336", "H -3.411 1.971 0.288", "H 2.790 -1.955 0.507", "H -1.499 2.393 0.726", "H 2.378 -1.221 1.806", "H -0.171 3.076 1.437", "H -2.430 0.764 0.465", "H 0.040 2.054 0.191"], "saddle 4": ["F 0.010 1.703 1.563", "Ge 0.228 -0.116 1.698", "F -1.063 -0.219 2.961", "F 1.548 0.149 2.894", "Ge -1.646 -1.352 -0.008", "F 0.553 -1.909 1.716", "O 1.029 0.400 -2.252", "O 1.688 0.001 0.289", "O -1.002 1.463 -0.828", "H -0.770 -2.164 -0.972", "H -2.852 -0.749 -0.755", "H -2.144 -2.187 1.173", "H -0.954 0.338 -0.025", "H 1.441 0.114 -0.678", "H 1.682 0.886 -2.781", "H 2.347 0.689 0.490", "H 0.799 -0.389 -2.771", "H -0.308 1.242 -1.501", "H -0.587 2.099 -0.213"], "intermediate 3": ["F 1.798 -0.993 0.180", "Ge 1.315 0.345 1.278", "F 2.837 1.187 1.647", "F 1.497 -0.745 2.736", "Ge -0.967 1.152 1.660", "F -0.472 1.081 -2.275", "O -1.876 -0.693 -1.520", "O -0.301 -2.630 -0.611", "O 1.476 1.573 -0.549", "H -1.841 -0.103 1.570", "H -1.288 2.188 0.583", "H -0.931 1.738 3.075", "H -1.093 0.308 -1.932", "H -2.411 -0.402 -0.763", "H -1.306 -1.444 -1.178", "H 0.521 -2.164 -0.362", "H -0.040 -3.258 -1.303", "H 2.319 1.469 -1.022", "H 0.763 1.393 -1.215"]}, "run_times": ["search by a learned potential (OrbMol-v2) plus a model of solvation, 2 runs (11 to 19 atoms): 238 to 853 s each on 16 vCPUs (AMD EPYC).", "convergence of saddles, with the descents to their ends, by B3LYP-D4 in C-PCM water, in PySCF, 6 runs (19 atoms): 286 to 1,629 s each on 8 vCPUs (AMD EPYC, Intel Xeon).", "relaxation of the lowest candidates by B3LYP-D4 in C-PCM water, in PySCF, 5 runs (19 atoms): 274 to 386 s each on 8 vCPUs (AMD EPYC).", "vibrations by B3LYP-D4 in C-PCM water, in PySCF, 9 runs (19 atoms): 320 to 504 s each on 16 vCPUs (AMD EPYC, Intel Xeon).", "def2-TZVPD single points in PySCF, in four functionals in SMD water, and in ωB97M-V also in C-PCM and a vacuum, 16 runs (2 to 19 atoms): 11 to 548 s each on 4 vCPUs (AMD EPYC, Intel Xeon).", "search by a learned potential (OrbMol-v2) plus a model of solvation, 4 runs (2 to 8 atoms): 11 to 23 s each on 4 vCPUs (AMD EPYC).", "relaxation of the lowest candidates by B3LYP-D4 in C-PCM water, in PySCF, 5 runs (2 to 11 atoms): 12 to 117 s each on 4 vCPUs (AMD EPYC, Intel Xeon).", "vibrations by B3LYP-D4 in C-PCM water, in PySCF, 5 runs (2 to 11 atoms): 7 to 146 s each on 4 vCPUs (AMD EPYC)."]}